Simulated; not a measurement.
{"formula": "PdSbTe4", "space_group": "P2/m", "property": "orbital make-up of the electronic states", "method": {"name": "r²SCAN+rVV10, with Löwdin's projections of the states", "program": "our DFT code", "known_error": "In our tests on 61 crystals, our DFT code and VASP agreed within 0.05 eV on a centre and 1 point on a share nine times in ten, but another choice of orbitals often changes a share by 10 to 60% of itself, and typically moves a centre by 0.1 eV, or by 0.3 for an early metal's d and 0.7 for a metal's p."}, "notes": ["Our DFT code projects the states on free atoms' orbitals, made orthogonal by Löwdin's method, and our own script averages over energy, so counts and shares are approximate.", "A shell's centre is the mean energy of the middle 80% of its filled states, over all its element's atoms, and its marks are the means around their 10% and 90% points. Its count includes its share of the bonds, so a formally empty shell has one too.", "Energies are from the Fermi level, and states are counted down to −12 eV, or −17 for Sb 5s, Sb 5p, Te 5s and Te 5p. A shell may have gaps between its marks, so its centre is a mean and needn't be a level. Weight in a distant band can pull a mark far out, and the centre too.", "Densities of states are of both spins, and are converged to about 5%, except beside narrow peaks and in dips. Those at the Fermi level are averaged over about 0.1 eV, so beside a steep edge they take in its tail.", "The rest of the states lies in shells that aren't named, such as most elements' outer s, or in no orbital, as between the atoms. Most metals' empty p shells aren't projected on, so their neighbours' counts and shares take in part of that weight.", "These states are calculated without spin–orbit coupling, which would split Sb 5p and Te 5p."], "structure": {"cell": {"a": 5.549, "b": 4.135, "c": 7.256, "beta": 91.07}, "sites": [["Pd", "1a", 0, 0, 0], ["Sb", "1f", 0, 0.5, 0.5], ["Te", "2m", 0.3017, 0, 0.3111], ["Te", "2n", 0.2655, 0.5, 0.8632]], "relaxed_in": "r²SCAN+rVV10", "starting_structure": "a calculated one from the Alexandria database"}, "values": {"filled_shells": {"Pd 4d": {"electrons_per_atom": 9.2, "centre_eV": -3.69, "lower_mark_eV": -5.1, "upper_mark_eV": -2.2}, "Sb 5s": {"electrons_per_atom": 1.8, "centre_eV": -9.4, "lower_mark_eV": -12.9, "upper_mark_eV": -3.1}, "Sb 5p": {"electrons_per_atom": 2.9, "centre_eV": null, "lower_mark_eV": null, "upper_mark_eV": -1.4}, "Te 5s": {"electrons_per_atom": 1.9, "centre_eV": -11.53, "lower_mark_eV": -12.9, "upper_mark_eV": -6.4}, "Te 5p": {"electrons_per_atom": 4.1, "centre_eV": -3.22, "lower_mark_eV": -6.1, "upper_mark_eV": -0.8}}, "states_at_the_fermi_level_per_eV_per_atom": 0.47, "mean_states_per_eV_per_atom_in_ranges_from_the_fermi_level": {"−1.5 to 0 eV": 0.53, "−0.3 to 0 eV": 0.47, "0 to 0.3 eV": 0.5, "0 to 1.5 eV": 0.54}, "shares_at_the_fermi_level_percent": {"Te 5p": 70, "Pd 4d": 12, "Sb 5p": 7, "Sb 5s": 5, "Te 5s": 4, "the rest": 3}, "states_at_the_fermi_level_per_eV_per_atom_of_its_element": {"Pd 4d": 0.34, "Sb 5s": 0.14, "Sb 5p": 0.19, "Te 5s": 0.026, "Te 5p": 0.5}}, "ground_state": {"method": "r²SCAN+rVV10", "program": "our DFT code", "energy_above_hull_meV_per_atom": 49, "magnetic_order": "none"}, "notes_on_the_results": {"notes": ["Part of Sb 5p lies far down, among the s bands, which pull its lower mark down to −10.2 eV, and can pull its centre too, which comes out at −4.21 eV, so neither is given as a value.", "Within 1.5 eV of the Fermi level the density of states, per eV and atom and averaged over about 0.1 eV, is highest (0.70) at −1.40 eV. Within 1.5 eV of the Fermi level it is lowest (0.21) at the upper end of that range."]}, "run_times": {"this_property": ["Our DFT code, r²SCAN+rVV10 single point with density of states (6 atoms, 315 k-points, 1,728-point k-mesh for the density of states): 27 s on 16 vCPUs (AMD EPYC)."]}}